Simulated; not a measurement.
{"conductor": "NiAl (CsCl type)", "boundary": "Σ5 (310)[001] symmetric tilt boundary", "disorientation_deg": 36.9, "guest": "P in place of Al", "series": ["The resistance that guests add to the Σ5 (310)[001] symmetric tilt boundary of NiAl (CsCl type)", "The resistance that P adds to conductors' grain boundaries"], "method": "Landauer transmission at zero bias between two semi-infinite perfect crystals, from plane-wave PAW DFT in our DFT code, in r²SCAN, PBEsol and LAK (the meta-GGA of Lebeda, Aschebrock and Kümmel), all on one structure. The junction's potential comes from a slab of 110 atoms, with about 15 Å or more of each crystal, k-points that span 38 Å or more, a Gaussian smearing of 0.1 eV and no search for lower electronic states. Each crystal's potential comes from a bulk run of its own. The plane waves fade out smoothly around 480 eV in r²SCAN, 360 eV in PBEsol and 570 eV in LAK. The conductance per area, G, is averaged over the electrons' energies at 300 K, with the atoms at rest, and is summed over 906 inequivalent k-points in r²SCAN, which the program refined. With G₁ and G₂ the perfect crystals' ballistic conductances, the specific resistance is 1/G − (1/G₁ + 1/G₂)/2, a formula that takes the arriving electrons' directions to be randomised. 1 fΩ m² is 10⁻¹⁵ Ω m². Those sizes and methods are of the cell with 3.86 guests per nm². The clean boundary has the same cutoffs, in its own repeat.", "structure_found_by": "The clean boundary is flat, ordered and at 0 K. 664 trials on interatomic potentials, ranked by the learned potential PET-MAD, proposed its forms, at the crystal's own composition. r²SCAN relaxed the best in a periodic bicrystal, whose boundaries are about 13 Å apart, and this is the lowest that ended soundly, or the simplest that ties with it. It was then set between two perfect crystals at r²SCAN's lattice, which were held at the offset of that bicrystal's grains, and r²SCAN relaxed the 19 Å between them again, in a slab with about 7 Å or more of each. At 1.29 guests per nm², a learned potential proposed the guest's sites, r²SCAN relaxed 4 of them, and the lowest sound one was taken. Each denser cell starts from that site in a smaller repeat, with no new search, so it needn't be the lowest form at its coverage, and whether it would form wasn't calculated. Every cell was relaxed as a bicrystal with guests at one of its two boundaries, whose grains could part and slide, and then between perfect crystals as the clean one was. The guests are an ordered array, and not a random one. The dilute guest had no moment over 0.1 μB, so no cell has spin.", "tests": "On 15 ordered grain boundaries in 11 conductors, 25 Å of each crystal in the slab changed the resistance by at most 0.5%. Relaxing a region about 10 Å thicker around each of those boundaries changed its resistance by at most 2%. As a second code, SIESTA with TBtrans repeated 200 of our smaller ordered boundaries in PBEsol, on the same structures and by the same formula. Of those, 95 had a guest, and 183 were drawn at random. It gave no result on 2 more. Our DFT code's whole resistance differed from SIESTA's by a median 1.3%, and by at most 20%. In seven null tests, in which the guest was the host's own atom in a shaken supercell, the resistance came within 1.5% of the clean boundary's, and our margin for a real change is twice that. Without the refined run, what the guests add in the main method moved by a median 0.2% of the clean boundary's resistance, and by at most 3%, in 51 cells of 19 cases. A null test at copper's coherent twin was then 3.6% off, so without that run the margin is 7% at a boundary that reflects under a tenth.", "lab_check": "We found no usable measurement of what a known amount of an impurity adds to a boundary's resistance. On elemental metals' clean boundaries this method missed its lab check, as in earlier studies, since real polycrystals resisted up to several times as much.", "the_dilute_site": {"about": "In r²SCAN, PBEsol and RPBE, on r²SCAN's structures, scaled to each method's lattice, at a fixed length and at 0 K. A negative energy favours the boundary over the guest's lowest such site in the bulk. In 20 tests, twice the area moved such an energy by about 0.04 eV on average (3 to 6% of the mean size), and by 0.2 eV at most. The lab check above isn't of these energies.", "sort": "in place of Al", "distance_from_the_boundary's_plane_A": 1.28, "segregation_energy_eV": {"r²SCAN": -0.84, "PBEsol": -0.72, "RPBE": -0.77}}, "by_coverage": [{"guests_per_nm2": 1.29, "guests'_spacing_along_their_rows_and_between_those_A": [8.6, 9.0], "doubts": ["Some of these results are doubtful; see the notes after them."], "results": {"r²SCAN": {"specific_resistance_fOhm_m2": 0.711, "conductance_per_fOhm_m2": 0.5849, "perfect_crystal's_ballistic_conductance_per_fOhm_m2": 1.0, "percent_of_channels_reflected": 41.6, "program's_estimate_of_the_k_sum's_error_in_the_conductance_percent": 0.8}, "PBEsol": {"specific_resistance_fOhm_m2": 0.685, "conductance_per_fOhm_m2": 0.5957, "perfect_crystal's_ballistic_conductance_per_fOhm_m2": 1.01, "percent_of_channels_reflected": 40.8, "program's_estimate_of_the_k_sum's_error_in_the_conductance_percent": 0.8}, "LAK": {"specific_resistance_fOhm_m2": 0.739, "conductance_per_fOhm_m2": 0.5741, "perfect_crystal's_ballistic_conductance_per_fOhm_m2": 0.997, "percent_of_channels_reflected": 42.4, "program's_estimate_of_the_k_sum's_error_in_the_conductance_percent": 0.8}}, "clean_boundary's_specific_resistance_fOhm_m2": {"r²SCAN": 0.575, "PBEsol": 0.556, "LAK": 0.595}, "added_resistance_fOhm_m2": {"r²SCAN": 0.136, "PBEsol": 0.129, "LAK": 0.144}, "added_as_percent_of_the_clean": {"r²SCAN": 24, "PBEsol": 23, "LAK": 24}, "agreement": "All 3 methods with a value have it raise the resistance, by 23% to 24%.", "in_r²SCAN": {"guest's_neighbours_within_1.25_times_its_shortest_bonds_A": {"Ni": [2.24, 2.24, 2.35, 2.35, 2.5, 2.5], "Al": [2.43, 2.75, 2.8]}, "widening_over_the_clean_boundary_A": -0.05, "grains'_slide_from_the_start_A": 0.12, "largest_change_in_a_distance_under_3.5_A_from_the_start_A": 0.08, "guest's_Bader_charge_e": "left out, as the program doubted its basins"}, "notes_on_the_results": {"doubts": ["In r²SCAN and PBEsol and LAK this cell or the clean one lacks the second, refined self-consistent run, so their difference is less sure."]}}, {"guests_per_nm2": 3.86, "guests'_spacing_along_their_rows_and_between_those_A": [2.9, 9.0], "doubts": ["Some of these results are doubtful; see the notes after them."], "results": {"r²SCAN": {"specific_resistance_fOhm_m2": 0.986, "conductance_per_fOhm_m2": 0.5037, "perfect_crystal's_ballistic_conductance_per_fOhm_m2": 1.0, "percent_of_channels_reflected": 49.6, "program's_estimate_of_the_k_sum's_error_in_the_conductance_percent": 0.7}, "PBEsol": {"specific_resistance_fOhm_m2": 0.931, "conductance_per_fOhm_m2": 0.5194, "perfect_crystal's_ballistic_conductance_per_fOhm_m2": 1.01, "percent_of_channels_reflected": 48.3, "program's_estimate_of_the_k_sum's_error_in_the_conductance_percent": 0.7}, "LAK": {"specific_resistance_fOhm_m2": 1.04, "conductance_per_fOhm_m2": 0.4887, "perfect_crystal's_ballistic_conductance_per_fOhm_m2": 0.997, "percent_of_channels_reflected": 51.0, "program's_estimate_of_the_k_sum's_error_in_the_conductance_percent": 0.7}}, "clean_boundary's_specific_resistance_fOhm_m2": {"r²SCAN": 0.575, "PBEsol": 0.556, "LAK": 0.595}, "added_resistance_fOhm_m2": {"r²SCAN": 0.411, "PBEsol": 0.375, "LAK": 0.449}, "added_as_percent_of_the_clean": {"r²SCAN": 72, "PBEsol": 67, "LAK": 75}, "agreement": "All 3 methods with a value have it raise the resistance, by 67% to 75%.", "in_r²SCAN": {"guest's_neighbours_within_1.25_times_its_shortest_bonds_A": {"Ni": [2.22, 2.22, 2.33, 2.33, 2.41, 2.41], "Al": [2.39, 2.73]}, "widening_over_the_clean_boundary_A": -0.15, "grains'_slide_from_the_start_A": 0.38, "largest_change_in_a_distance_under_3.5_A_from_the_start_A": 0.4, "guest's_Bader_charge_e": -0.89}, "notes_on_the_results": {"doubts": ["From its start at the searched site the grains slid by 0.4 Å, and neighbours' distances changed by up to 0.4 Å. So the boundary has changed its form, and the added resistance includes that.", "In r²SCAN and PBEsol and LAK this cell or the clean one lacks the second, refined self-consistent run, so their difference is less sure."]}}], "the_boundary": {"about": "In r²SCAN, for the clean boundary in the periodic bicrystal. A bond joins unlike atoms within 3.1 Å. An atom is disturbed if its neighbours lie, as a root mean square, over a tenth of the shortest bond from their places in either grain.", "lattice_constants_A": [2.864, 2.864, 2.864], "energy_J_m2": 1.22, "excess_volume_A3_per_A2": 0.39, "repeat's_area_A2": 25.9, "the_boundary's_plane_is": "a mirror", "disturbed_atoms_per_nm2": 38.6, "net_bonds_missing_per_nm2": 15.4, "shortest_distances_A": {"bicrystal": {"Al–Al": 2.55, "Al–Ni": 2.41, "Ni–Ni": 2.36}, "bulk": {"Al–Al": 2.86, "Al–Ni": 2.48, "Ni–Ni": 2.86}}}, "structure_at_3.86_guests_per_nm2": {"guest's_place_among_the_atoms_between_counted_from_0": 19, "repeat_in_the_plane_A": [[2.8638, 0.0, 0.0], [0.0, 9.056, 0.0]], "lower_crystal": {"fills_the_heights_below_A": 3.377, "vectors_A": [[2.8638, 0.0, 0.0], [0.0, 9.056, 0.0], [0.0, -2.7168, 0.9056]], "atoms_A": [["Ni", 0.001, 5.476, 4.735], ["Al", 1.433, 4.57, 6.546]]}, "atoms_between_A": [["Al", 1.433, 3.655, 3.831], ["Ni", 0.001, 8.194, 3.816], ["Al", 1.433, 0.938, 4.755], ["Ni", 0.001, 5.484, 4.707], ["Al", 1.433, 7.303, 5.637], ["Ni", 0.001, 2.746, 5.653], ["Al", 1.433, 4.586, 6.504], ["Ni", 0.001, 0.034, 6.605], ["Ni", 0.001, 6.405, 7.431], ["Al", 1.433, 1.837, 7.475], ["Ni", 0.001, 3.696, 8.297], ["Al", 1.433, 8.182, 8.422], ["Al", 1.433, 5.476, 9.19], ["Ni", 0.001, 0.911, 9.331], ["Al", 1.433, 2.816, 10.076], ["Ni", 0.001, 7.239, 10.349], ["Ni", 0.001, 4.625, 11.094], ["Al", 1.433, 0.083, 11.277], ["Ni", 0.001, 1.965, 11.745], ["P", 1.433, 6.327, 11.782], ["Ni", 0.001, 7.864, 12.965], ["Al", 1.433, 3.404, 13.063], ["Ni", 0.001, 1.453, 14.075], ["Al", 1.433, 6.003, 14.152], ["Al", 1.433, 8.713, 14.865], ["Ni", 0.001, 4.178, 14.949], ["Al", 1.433, 2.367, 15.822], ["Ni", 0.001, 6.93, 15.858], ["Ni", 0.001, 0.559, 16.697], ["Al", 1.433, 5.103, 16.78], ["Ni", 0.001, 3.287, 17.62], ["Al", 1.433, 7.825, 17.653], ["Al", 1.433, 1.474, 18.533], ["Ni", 0.001, 6.018, 18.577], ["Al", 1.433, 4.188, 19.459], ["Ni", 0.001, 8.728, 19.453], ["Al", 1.433, 6.915, 20.377], ["Ni", 0.001, 2.371, 20.352], ["Al", 1.433, 0.567, 21.269], ["Ni", 0.001, 5.093, 21.276], ["Al", 1.433, 3.278, 22.171], ["Ni", 0.001, 7.81, 22.195]], "upper_crystal": {"fills_the_heights_above_A": 22.631, "vectors_A": [[-2.8638, 0.0, 0.0], [0.0, -9.056, 0.0], [0.0, 2.7168, 0.9056]], "atoms_A": [["Ni", 0.001, -0.342, 19.462], ["Al", -1.431, 0.564, 21.273]]}}, "run_times": ["r²SCAN relaxation between two leads, in our DFT code (74 atoms): 13 s on one H200.", "r²SCAN relaxation of a bicrystal and its third vector, in our DFT code (168 atoms): 92 s on 32 vCPUs (AMD EPYC).", "r²SCAN relaxation of a bicrystal and its third vector, in our DFT code (168 atoms): 9 s on one H200.", "r²SCAN relaxation between two leads, in our DFT code, 2 runs (74 to 222 atoms): 155 to 403 s each on 32 vCPUs (Intel Xeon).", "r²SCAN transmission in our DFT code (330 atoms): 369 s on one H100.", "PBEsol transmission in our DFT code (330 atoms): 291 s on one H100.", "LAK transmission in our DFT code (330 atoms): 435 s on one H100.", "r²SCAN transmission in our DFT code, 2 runs (110 atoms): 701 to 2,022 s each on 32 vCPUs (Intel Xeon).", "PBEsol transmission in our DFT code, 2 runs (110 atoms): 634 to 1,509 s each on 32 vCPUs (Intel Xeon).", "LAK transmission in our DFT code, 2 runs (110 atoms): 536 to 1,099 s each on 32 vCPUs (AMD EPYC, Intel Xeon).", "r²SCAN relaxation of a bicrystal and its third vector, in our DFT code, 2 runs (56 atoms): 21 to 70 s each on 16 vCPUs (AMD EPYC)."]}